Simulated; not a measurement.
{"formula": "VFeAl", "space_group": "I4mm", "property": "magnetic ordering temperature, exchange couplings and magnons", "method": {"name": "r²SCAN linear response, with a classical Monte Carlo", "program": "The DFT code and UppASD 6.0.2"}, "notes": ["The spins are turned slightly, with all the electrons free to relax, and the energy is mapped on E = −Σ J e·e over pairs of unit vectors, so a positive J favours parallel spins.", "The model leaves out anisotropy, which can hold a collinear order against a small gain.", "The Curie–Weiss temperature is much rougher than an ordering temperature, and can have the wrong sign where couplings compete.", "A coupling's neighbours are the number of such pairs that an atom of its first site has, on average.", "The remaining notes are on the crystal's structure and ground state.", "r²SCAN can give a metal moments that are too large, or that the real one lacks, and can choose the wrong order."], "caution": "Some of these results are doubtful; see the notes after them.", "structure": {"cell": {"a": 2.94, "c": 8.907}, "sites": [["V", "2a", 0, 0, 0], ["Fe", "2a", 0, 0, 0.3595], ["Al", "2a", 0, 0, 0.6879]], "relaxed_in": "r²SCAN", "starting_structure": "a calculated one from the Alexandria database"}, "values": {"curie_temperature_K": null, "mean_field_temperature_K": null, "curie_weiss_temperature_K": -511, "model_keeps_the_order": false, "magnon_bandwidth_meV": null, "mean_spins_with_what_they_induce_μB": {"V": 0.9, "Fe": 1.61}, "chief_couplings": [{"pair": "V–Fe", "distance_Å": 2.43, "neighbours": 4, "spins": "opposed", "J_meV": -34.2}, {"pair": "V–Fe", "distance_Å": 3.2, "neighbours": 1, "spins": "opposed", "J_meV": -18.1}, {"pair": "V–Fe", "distance_Å": 4.81, "neighbours": 8, "spins": "opposed", "J_meV": 2.2}, {"pair": "V–Fe", "distance_Å": 5.7, "neighbours": 1, "spins": "opposed", "J_meV": 3.5}, {"pair": "V–V", "distance_Å": 2.94, "neighbours": 4, "spins": "parallel", "J_meV": -2.6}, {"pair": "V–V", "distance_Å": 4.16, "neighbours": 4, "spins": "parallel", "J_meV": -2.6}, {"pair": "V–V", "distance_Å": 4.91, "neighbours": 8, "spins": "parallel", "J_meV": -3.5}, {"pair": "Fe–Fe", "distance_Å": 2.94, "neighbours": 4, "spins": "parallel", "J_meV": -1.1}, {"pair": "Fe–Fe", "distance_Å": 4.16, "neighbours": 4, "spins": "parallel", "J_meV": -10.7}, {"pair": "Fe–Fe", "distance_Å": 6.44, "neighbours": 16, "spins": "parallel", "J_meV": 2.7}]}, "ground_state": {"method": "r²SCAN", "program": "dft", "energy_above_hull_meV_per_atom": null, "magnetic_order": "ferrimagnetic", "kind_of_order_is_decided_in_this_method": false}, "notes_on_the_results": {"notes": ["In this calculation it is a metal.", "All of one atom's couplings add up to: V +86.1, Fe +118 meV. In such a sum each counts as positive where it favours this order. The model fades them out between 12 and 24 Å, and each sum is of the faded ones, though the chief couplings are given whole. In the model, parallel spins lie 131 meV per spin above this order, with the structure held.", "Cooled in UppASD, the model ends in a spiral or canted state, 3.4 meV per spin below this order. That gain is 6.3% of the cooled state's energy. In that state the V–Fe pairs at 2.43 Å that are opposed in this order have a mean cosine of −0.71, and the Fe–Fe pairs at 6.44 Å that are parallel in this order have a mean cosine of 0.00.", "In a classical Monte Carlo (UppASD) the cooled state orders at 164 K, against 422 K in mean field. Since that state isn't the collinear order that was calculated, neither of its temperatures is given as a value. Couplings from small turns may not hold so far from the calculated order, so they suggest only that turning some spins would lower it. Pairs with the small moments of V carry 79% of the couplings. Such moments change their size as they turn, which the model leaves out, so the temperatures are rough. In a ferrimagnet the Curie–Weiss temperature describes only the susceptibility far above the transition, and says little about the transition itself.", "The response is on a k-mesh of 3,087 points, with a smearing of 0.1 eV.", "A metal's distant couplings converge slowly. In our test on 142 metals of up to 16 atoms, by the force theorem, a k-mesh 1.5 times as fine, with the couplings faded out by 36 Å, changed the mean-field temperature by a median 1%. It changed those stiffnesses and magnon speeds that we would give as values by a median 3%, and one in ten by over 14%, and it reversed the order's stability against small turns in 9 of the metals.", "The remaining notes are on the crystal's structure and ground state.", "The energy above the hull isn't given, since it didn't pass our checks.", "The magnetic order is undecided, since the lowest states are too close to rank with confidence."]}, "run_times": {"this_property": ["r²SCAN single point (3 atoms, 400 k-points, spin-polarised, light settings): 9 s on 4 vCPUs (Intel Xeon).", "r²SCAN single point with exchange couplings (3 atoms, 3,087 k-points, spin-polarised): 8.6 min on 4 vCPUs (Intel Xeon).", "UppASD, classical Heisenberg Monte Carlo temperature scan with the model's ground state (2 spins and 3,042 couplings per cell, supercells of some thousands of spins): 19 min on 4 vCPUs (AMD EPYC).", "Together these used 1.8 vCPU-hours."]}}